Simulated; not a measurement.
{"formula": "Cu5AlSi2", "space_group": "Pbam", "property": "Bader charges", "method": {"name": "r²SCAN, with Bader's analysis of the density", "program": "our DFT code", "known_error": "In our tests on over 100 crystals, our DFT code's and VASP's mean charges of an element differed by 0.01 e in the median, and by about 0.3 e at most, in perchlorates, where our DFT code's match a calculation with all the electrons."}, "notes": ["Sites are numbered by element in the order of the structure's list, and are given only where an element's atoms differ by 0.05 e or more.", "A Bader charge is not an oxidation state: in a salt it's usually smaller, and in an alloy it also counts how the atoms share the space.", "Our own script averages the atoms' charges, and gives any maximum of the density on a bond between two like atoms of a non-metal or metalloid to those atoms.", "Electrons between the atoms, as in an electride, count as an atom's unless the density has a maximum there."], "structure": {"cell": {"a": 5.177, "b": 10.293, "c": 3.656}, "sites": [["Cu", "2a", 0, 0, 0], ["Cu", "4g", 0.0024, 0.2505, 0], ["Cu", "4h", 0.247, 0.6244, 0.5], ["Al", "2c", 0, 0.5, 0], ["Si", "4h", 0.2362, 0.8692, 0.5]], "relaxed_in": "r²SCAN", "starting_structure": "a calculated one from the Alexandria database"}, "values": {"mean_charges_e": {"Cu": -0.17, "Al": 1.82, "Si": -0.48}, "charges_of_unlike_sites_e": {"Cu1": -0.2, "Cu2": -0.1, "Cu3": -0.23}, "mean_basin_volumes_Å3": {"Cu": 12.0, "Al": 6.3, "Si": 15.5}}, "ground_state": {"method": "r²SCAN", "program": "our DFT code", "energy_above_hull_meV_per_atom": 91, "magnetic_order": "none"}, "run_times": {"this_property": ["Our DFT code, r²SCAN single point with Bader charges (16 atoms, 448 k-points): 12 s on 16 vCPUs (AMD EPYC)."]}}